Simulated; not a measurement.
{"formula": "Na2W2O7", "space_group": "Cmce", "property": "relaxed structure and ground state", "method": {"name": "r²SCAN+D3", "program": "dft", "in_general": "The crystal is relaxed with density functional theory in a plane-wave PAW code, using r²SCAN+D3, with spin. That is r²SCAN, a meta-GGA functional, with the D3(BJ) correction for dispersion forces. DFT starts from a learned potential's guess (PET-MAD or PET-OMat) where that lies near the starting structure, and from the starting structure too where the guess goes far. A few collinear magnetic orders are tried wherever a moment survives, and the relaxation keeps the starting symmetry unless such an order lowers it. All this is at 0 K, for perfectly ordered crystals, without zero-point energy, spin–orbit coupling or a Hubbard U. D3 adds an attraction between pairs of atoms, whose strength goes by their elements and their numbers of neighbours. It is used with Becke–Johnson damping and without its three-body term. D4 has one, but its pair terms differ too, since they depend on charges and have other fitted numbers. In the binding between layers, chains or molecules, that difference outweighed the triples in about half of 38 crystals that we compared. For some elements the pairs' strength can change abruptly with the number of neighbours, which put steps of up to 75 meV per atom in the energies of their measured crystals as we scaled the cells. Such steps turned up with Cr, Mn, Fe, Co, Ni, Ge, Mo, Tc, Ru, Pd, In, Sn, W, Re, Tl and Pb, though seldom with some of them."}, "notes": ["The dispersion term of r²SCAN+D3 can change abruptly with an atom's number of neighbours. As we scaled measured crystals' cells, this put steps of up to 8 meV per atom in the energies of some with W. We didn't check this crystal or its elements' references for such a step. One could make its cell and energy wrong."], "values": {"volume_Å3_per_atom": 14.1, "density_g_per_cm3": 5.63, "formation_energy_eV_per_atom": -2.342, "band_gap_eV": 4.35, "least_direct_gap_eV": 4.36, "magnetic_order": "none"}, "structure": {"cell": {"a": 7.201, "b": 11.788, "c": 14.613}, "sites": [["Na", "8d", 0.2523, 0, 0], ["Na", "8f", 0, 0.1709, 0.3437], ["W", "8e", 0.25, 0.4129, 0.25], ["W", "8f", 0, 0.2482, 0.5841], ["O", "8f", 0, 0.122, 0.0264], ["O", "8f", 0, 0.1255, 0.7819], ["O", "8f", 0, 0.1389, 0.5013], ["O", "16g", 0.2014, 0.0058, 0.3394], ["O", "16g", 0.203, 0.2349, 0.6554]], "relaxed_in": "r²SCAN+D3", "starting_structure": "a measured one from the Crystallography Open Database", "before_relaxation": {"space_group": "Cmce", "cell": {"a": 7.216, "b": 11.899, "c": 14.716}, "sites": [["Na", "8d", 0.2493, 0, 0], ["Na", "8f", 0, 0.1741, 0.3443], ["W", "8e", 0.25, 0.4139, 0.25], ["W", "8f", 0, 0.2469, 0.5854], ["O", "8f", 0, 0.1245, 0.0289], ["O", "8f", 0, 0.1256, 0.7816], ["O", "8f", 0, 0.141, 0.5019], ["O", "16g", 0.1991, 0.0073, 0.3361], ["O", "16g", 0.2042, 0.2323, 0.6554]]}}, "measured": ["Measured at an unlisted temperature: a = 7.216 Å, b = 11.899 Å and c = 14.716 Å (Okada et al., Acta Crystallographica B 31, 1200, 1975; COD 2106575). The relaxed volume is 1.8% smaller. In the measured cell, the relaxed fractional coordinates put every atom within 0.06 Å of its measured place."], "notes_on_the_results": {"notes": ["Relaxed Na₂W₂O₇: space group Cmce, 44 atoms in the primitive cell, 14.10 Å³ per atom, 5.63 g/cm³", "Neighbours: Na1 has 6 O (2 at 2.35, 2 at 2.37 and 2 at 2.42 Å) [NaO₆ octahedron, angles 79 to 107°]. Na2 has 6 O at 2.33 to 2.56 Å. W1 has 6 O (2 at 1.74, 2 at 1.91 and 2 at 2.25 Å) [WO₆ octahedron, uneven bonds, angles 78 to 102°]. W2 has 4 O (1 at 1.75, 1 at 1.77 and 2 at 1.80 Å) [WO₄ tetrahedron]. O1 and O4 have 1 W at 1.74 to 1.75 Å and 2 Na at 2.35 to 2.43 Å. O2 has 2 W at 1.91 Å (140° apart) and 1 Na at 2.56 Å. O3 has 1 W at 1.77 Å and 3 Na (1 at 2.33 and 2 at 2.42 Å). O5 has 2 W at 1.80 and 2.25 Å and 1 Na at 2.41 Å. The shortest Na–Na distance is 3.53 Å, W–W 3.57 Å and Na–W 3.63 Å.", "Formation energy: −2.342 eV per atom, from bcc Na (space group Im-3m), bcc W (space group Im-3m) and O₂ molecules.", "Magnetism: no moments survive from a start with parallel spins.", "Band gap (r²SCAN+D3): 4.35 eV, indirect, from a point near k = (0.65, 0, 0) to a point near k = (0.49, 0.04, 0.38). At their nearest, the two edges' k-points lie 0.22 Å⁻¹ apart. The least direct gap is 4.36 eV, at a point near k = (0.49, 0, 0.21). Here k is in the reciprocal axes of the conventional cell."]}, "run_times": {"this_calculation": ["The learned potential PET-MAD, first guess at the structure, which DFT may not use (44 atoms): 14 s on 4 vCPUs (AMD EPYC).", "r²SCAN+D3 single point, 2 runs (44 atoms): 13 s (64 k-points) and 14 s (16 k-points, spin-polarised) on 16 vCPUs (AMD EPYC).", "r²SCAN+D3 relaxation (44 atoms, 16 k-points, 6 steps): 21 s on 16 vCPUs (AMD EPYC).", "r²SCAN+D3 single point with band energies, 3 runs (44 atoms, 16 k-points): from 18 s (bands at 48 k-points) to 20 s (bands at 26 k-points) on 16 vCPUs (AMD EPYC), summing to 57 s.", "s-dftd3, D3 dispersion energies at several volumes (44 atoms): 1 s on 4 vCPUs (AMD EPYC).", "Together these used 29 vCPU-minutes."]}}